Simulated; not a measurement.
{"formula": "BiF3", "space_group": "Pnma", "property": "lattice thermal conductivity", "of": {"temperature_K": 300}, "method": {"name": "the phonons' Boltzmann equation with three-phonon, four-phonon and isotope scattering, and wave-like tunnelling between branches, on forces from r²SCAN", "program": "The DFT code, phono3py 4.13 and FourPhonon 1.3, with our own scripts for the force constants", "known_error": "In our tests near 300 K, some in PBEsol, crystals that were too anharmonic for this method or had imaginary modes came out at 0.3 to 4 times the measured value."}, "notes": ["Wavevectors q are in the reciprocal axes of the conventional cell.", "The vibrations are calculated without spin–orbit coupling, which can shift them with such heavy atoms.", "The remaining notes are on the crystal's structure and ground state.", "Without spin–orbit coupling, the gap in r²SCAN of a compound of Pb, Bi or Po can be far wider than the real one, as it is in PbTe and Bi₂Te₃.", "With spin–orbit coupling a gap in r²SCAN is usually too narrow, so it needn't be nearer the real one than the gap without."], "caution": "Some of these results are doubtful; see the notes after them.", "values": {"conductivity_W_per_m_K": null}, "structure": {"cell": {"a": 6.554, "b": 7.05, "c": 4.814}, "sites": [["Bi", "4c", 0.1373, 0.25, 0.0358], ["F", "4c", 0.4633, 0.25, 0.8759], ["F", "8d", 0.1641, 0.5593, 0.8592]], "relaxed_in": "r²SCAN", "starting_structure": "a calculated one from the Materials Project"}, "ground_state": {"method": "r²SCAN", "program": "dft", "energy_above_hull_meV_per_atom": 0, "magnetic_order": "none"}, "notes_on_the_results": {"notes": ["The conductivity isn't settled, since at 300 K the calculated widths of its phonons are on average 8.0% of their frequencies, and we trust this perturbation theory only up to 8%. The fitted force constants give no imaginary phonon.", "The solution itself came to 1.81 W/(m K), as a mean over directions. That and the figures below may be far off, and count as no values. In our tests, crystals that were too anharmonic mostly came out at 0.4 to 0.9 times their measured conductivities, but CuI at 4 times. The force constants were fitted to the forces in 86 randomly displaced supercells, with Born charges found by perturbation theory with r²SCAN.", "By direction, the solution came to 2.14 W/(m K) along a, 1.87 along b and 1.40 along c.", "The heat capacity is 2.71 MJ/(m³ K). In displacements as large as classical thermal motion's, the cubic forces are 19% of the harmonic ones. The strongest bonds set that figure, which says little of a loosely held atom. Over all the modes, most of which carry little heat, the phonons' widths are on average 8.0% of their frequencies. Four-phonon collisions make 13% of the scattering of those that carry the heat.", "Half of the heat is carried by phonons below 46 cm⁻¹, and nine tenths below 199, in a spectrum that reaches 475. Half is carried by free paths of over 4.9 nm, in modes that hold 1.8% of the heat capacity. Half is carried by phonons that are faster than 1.9 km/s, and half by those that live longer than 2.4 ps. These medians follow whichever modes still carry the heat, so more scattering can raise them.", "By frequency, in steps of 50 cm⁻¹ from zero, the shares of the heat are 54, 25, 7, 5, 3 and 3%, with 3% above 300. By branch, counted from the lowest at each wavevector, the first 6 carry 26, 20, 14, 5, 4 and 4%, and the other 42 together 26%.", "These are the 8 modes with the largest shares of the heat on this mesh of 441 wavevectors, each with its number of equivalent wavevectors, its frequency, speed and lifetime, and their joint share: branch 1 at q = (1/7, 1/7, 1/9), ×8, 20 cm⁻¹, 2.1 km/s, 15 ps, 2.5%; branch 3 at q = (1/7, 0, 0), ×2, 30 cm⁻¹, 4.0 km/s, 12 ps, 2.5%; branch 2 at q = (0, 1/7, 0), ×2, 15 cm⁻¹, 2.1 km/s, 37 ps, 1.9%; branch 2 at q = (1/7, 0, 0), ×2, 21 cm⁻¹, 2.8 km/s, 19 ps, 1.9%; branch 3 at q = (0, 0, 1/9), ×2, 22 cm⁻¹, 2.7 km/s, 19 ps, 1.9%; branch 1 at q = (1/7, 0, 1/9), ×4, 14 cm⁻¹, 1.7 km/s, 26 ps, 1.8%; branch 1 at q = (1/7, 0, 0), ×2, 15 cm⁻¹, 2.0 km/s, 32 ps, 1.7%; branch 2 at q = (0, 1/7, 1/9), ×4, 26 cm⁻¹, 2.4 km/s, 13 ps, 1.6%. The modes nearest Γ also stand for the longer waves that the mesh misses, so their shares, and those of the lowest frequencies, depend on the mesh.", "It would be 10% higher without four-phonon scattering, the same with one isotope of each element, and the same by relaxation times. Tunnelling between modes gives 32% of it, or 0.59 W/(m K), which is left out of the shares of the heat above. Our own correction for the longest sound waves, which phono3py's mesh samples poorly, gives 8% of the conductivity. In grains of 100 nm, whose walls scatter every phonon, it is 1.65 W/(m K), or 91% as much. Of the heat in those grains, tunnelling aside, half is carried below 52 cm⁻¹ and nine tenths below 219, and the lowest three branches carry 55%. With the bulk crystal's tunnelling, the conductivity within such a grain is 1.93 W/(m K) along a, 1.73 along b and 1.29 along c. Tunnelling isn't calculated again for the mean values without four-phonon scattering, with one isotope of each element and in grains, but is held at 0.59 W/(m K).", "By the fitted force constants, the lowest optical mode at Γ is 46 cm⁻¹, moving the atoms mostly along a, with 98% of its kinetic energy on Bi; and the lowest mode of the waves that double the cell, at q = (1/2, 0, 1/2), is 37 cm⁻¹, with 91% of its kinetic energy on Bi. Under 40 cm⁻¹ the fit can be off by tens of cm⁻¹, and can hide a weak instability.", "At 300 K its phonons are strongly damped. Heat then also shifts their frequencies, which is left out, and can change the value by a third or more.", "A separate calculation of its harmonic spectrum, by frozen waves, found no imaginary mode at its own wavevectors."]}, "run_times": {"this_property": ["Drawing of randomly displaced supercells: 2 s on 4 vCPUs (AMD EPYC).", "r²SCAN single point, 28 runs: from 15 s (48 atoms, 4 k-points) to 30 s (64 atoms, 4 k-points) on 4 vCPUs (AMD EPYC), summing to 11 min.", "r²SCAN single point, 62 runs: from 10 s (48 atoms, 12 k-points) to 25 s (80 atoms, 2×2×2 k-mesh) on 16 vCPUs (AMD EPYC), summing to 16 min.", "r²SCAN DFPT permittivity and Born charges with their ground state (16 atoms, 48 k-points, further k-points of its own for the field's response): 11 s on 16 vCPUs (AMD EPYC).", "phono3py and FourPhonon, phonon Boltzmann transport with three-phonon scattering and randomly sampled four-phonon processes, after a fit of force constants to given forces (16 atoms, 441 three-phonon q-points): 3.3 min on 16 vCPUs (AMD EPYC).", "Together these used 5.8 vCPU-hours."]}}